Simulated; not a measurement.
{"material": "amorphous SiO₂/largely crystalline HfO₂ with an oxide layer of 50% Nb and 50% Tb", "family": "dipole layers between amorphous silica and largely crystalline hafnia", "design": {"dopant": "Nb", "codopant": "Tb", "share": 50}, "added_cations_1e14_per_cm2": {"Nb": 3.63, "Tb": 3.63}, "method": "Learned potentials made this structure. NEP89 quenched the two films, and PET-MAD relaxed them, and then, with every mass set to 25 u, melted the middle of the stack at 5000 K, held it at 3200 K for 4.5 ps, cooled it to 1400 K in 9 ps and then to 100 K, and relaxed it. r²SCAN in our DFT code at 500 eV (PAW, Γ point, dipole correction) then relaxed it for up to 12 steps, towards 0.12 eV/Å. Atoms tagged 0 stayed where the potentials put them, and those tagged 2 moved as one body. The undoped stacks' and crystalline oxides' values were calculated beforehand in our DFT code, with the same PAW files. A threshold shift is the vacuum step of a blank, which is the same stack with a layer of HfO₂, less this stack's. The learned potential is poor for open 4f shells, so it melted Y in place of Tb, and only the DFT relaxation tells the two apart. There Tb is trivalent, with its 4f electrons held in the core, so their levels are left out of the gap.", "check_against_measurements": "This method missed its check: for six elements, differences between mean shifts were 0.32 V off, where 0.25 was allowed and predicting no change gives 0.44. That supports a large change's direction, and not its size. The other quantities are unchecked. No measured shift was compared for Nb. No measured shift was compared for Tb.", "limits": "There is no silicon channel, gate metal or fixed charge, and the layer was put at the interface by hand. The potentials have no explicit long-range electrostatics. PET-MAD's energies favour large dipoles more than r²SCAN's do, so it probably exaggerates differences between layers. The slab's free faces can set its gap. The melt's height is fixed by an assumed volume for each oxide, which the added thickness mostly repeats.", "note": "This is one small glass. Its step scatters from glass to glass by 0.6 to 1.2 V, depending on the layer, so only the mean of many is a prediction. A state's shares are as our DFT code divides it among the atoms, and another division would give other shares.", "caution": "Some of these results are doubtful; see the notes after them.", "zero_of_the_shifts": "The blank only adds HfO₂ to HfO₂, which should shift nothing, yet its vacuum step lies 0.26 ± 0.05 V from that of the stack with no layer, for an unknown cause. So the zero of these shifts is unsure by about that much, and those from the blank were mostly more negative than the measured ones. This layer's mean shift is negative from the blank and positive from the stack with no layer, so the calculation doesn't show which way it moves a threshold.", "threshold_shift_of_all_cells_V": {"mean": -0.138, "standard_error": 0.072, "cells": 128, "mean_from_the_stack_with_no_layer": 0.127}, "r2SCAN": {"vacuum_step_hafnia_less_silica_eV": -1.728, "slab_gap_eV": 3.489, "highest_filled_state_shares": {"O": 0.93, "Si": 0.0, "Hf": 0.06, "Tb": 0.0, "Nb": 0.0}, "lowest_empty_state_shares": {"O": 0.31, "Si": 0.0, "Hf": 0.04, "Tb": 0.02, "Nb": 0.63}, "threshold_shift_V": 0.084, "largest_force_left_eV_per_angstrom": 0.049, "dopants": {"Nb": {"effective_coordination_number": 4.88, "oxygen_bond_angstrom": 1.937, "share_of_its_oxygens_on_Si": 0.06, "share_of_its_oxygens_on_Hf": 0.61}, "Tb": {"effective_coordination_number": 5.31, "oxygen_bond_angstrom": 2.29, "share_of_its_oxygens_on_Si": 0.22, "share_of_its_oxygens_on_Hf": 0.5}}, "Si_O_Si_bridges": 45, "oxygens_on_one_Si": 6, "O_O_bonds": 0}, "structure_from_the_learned_potentials": {"cell_angstrom": [10.5, 10.5, 29.0], "elements": "O Si Si O O Si Si O O Si O O Si O O O O O Si O O O O O O O O O Si O O Si O O O Si Si O O O Si O O O Si O O Si O O Si Si Si O Si O O O O Si O O Si Si Si O Si Si O O O O O O Hf O Hf Hf O O O O Hf Hf O Hf O O O O O O Hf Hf O O Hf Hf O O Hf O O Hf Hf O O O O Hf Hf O O Hf O O Hf O O O O O Hf O O Hf O Hf O Hf O O O O Hf O O O Hf O O O O Hf Tb Nb O O O O O O O O O O O O Nb O Nb Nb Tb O O Tb O Tb", "tags": "011101000001011010001111010101010000000011110111101000111001010111011001112211222121221112221211221122122221111211211122121212111222221211221121111111111111111111111111", "positions_angstrom": [[0.079, 10.281, 7.398], [6.314, 2.527, 11.359], [6.343, 6.484, 9.988], [0.997, 3.442, 9.466], [1.404, 2.57, 7.195], [7.049, 3.715, 8.766], [5.028, 10.358, 6.763], [2.867, 2.865, 5.084], [10.083, 4.404, 7.418], [9.795, 4.608, 5.807], [2.537, 8.238, 8.167], [8.544, 3.388, 9.417], [1.362, 2.436, 5.573], [9.087, 8.938, 11.594], [4.016, 9.803, 10.609], [9.0, 10.304, 5.239], [7.828, 7.14, 10.153], [5.268, 10.115, 8.342], [1.043, 3.939, 7.994], [8.203, 4.44, 5.456], [8.697, 9.195, 8.961], [2.217, 4.176, 11.437], [10.422, 2.626, 11.494], [0.688, 8.722, 10.04], [4.459, 1.349, 6.459], [7.841, 1.922, 11.423], [0.972, 0.906, 5.183], [5.34, 7.683, 9.395], [0.024, 10.211, 5.761], [3.426, 0.44, 12.946], [4.045, 9.175, 6.23], [3.734, 0.718, 11.421], [6.815, 3.069, 7.239], [0.403, 8.743, 5.24], [2.076, 5.134, 7.6], [9.358, 0.05, 8.451], [3.682, 5.298, 7.822], [0.218, 3.483, 5.046], [10.279, 6.094, 5.357], [7.656, 1.917, 5.12], [2.634, 5.538, 10.625], [3.89, 7.636, 16.285], [5.836, 6.213, 11.484], [2.474, 1.612, 10.829], [0.621, 7.326, 5.98], [3.789, 5.315, 9.48], [5.161, 1.434, 11.458], [5.288, 9.279, 9.718], [6.656, 9.502, 10.61], [2.228, 7.192, 5.769], [0.205, 8.754, 11.621], [4.264, 2.882, 5.931], [7.805, 0.562, 5.985], [8.265, 0.832, 7.53], [9.125, 2.286, 10.503], [6.046, 3.052, 9.844], [6.624, 5.301, 8.866], [6.435, 10.212, 5.98], [4.238, 3.925, 7.188], [1.925, 6.904, 13.146], [4.31, 6.599, 7.068], [1.452, 6.333, 9.817], [3.308, 7.849, 6.778], [1.437, 2.858, 10.889], [1.177, 7.67, 8.885], [9.713, 1.0, 9.696], [7.058, 3.302, 5.668], [8.068, 8.708, 10.361], [3.035, 6.418, 11.955], [5.545, 3.432, 5.051], [0.199, 7.421, 7.564], [6.175, 3.576, 12.586], [9.534, 7.116, 20.335], [4.408, 7.235, 20.326], [4.235, 3.76, 22.428], [0.353, 3.763, 23.902], [8.584, 5.567, 19.602], [5.806, 8.686, 19.831], [5.65, 5.515, 21.945], [3.12, 5.51, 22.14], [2.794, 0.259, 23.951], [9.64, 3.905, 20.278], [6.898, 2.009, 23.528], [1.56, 2.19, 16.766], [8.372, 5.511, 22.14], [6.899, 9.009, 23.528], [5.092, 5.603, 14.551], [4.656, 0.365, 20.312], [6.244, 3.589, 15.987], [8.044, 7.259, 23.952], [5.604, 3.763, 23.9], [5.647, 2.013, 21.943], [5.144, 5.39, 19.674], [1.65, 9.008, 23.53], [1.862, 8.789, 18.324], [1.821, 0.584, 20.134], [1.649, 5.509, 23.531], [4.236, 7.26, 22.429], [4.878, 5.554, 17.741], [7.175, 10.201, 19.555], [1.649, 2.009, 23.528], [0.353, 0.263, 23.902], [9.64, 10.101, 16.212], [9.486, 3.76, 22.428], [9.485, 7.262, 22.428], [0.352, 7.265, 23.904], [0.398, 2.014, 21.945], [2.828, 3.513, 16.307], [9.724, 0.249, 20.307], [2.121, 10.124, 14.094], [0.076, 2.141, 19.777], [3.122, 9.009, 22.14], [8.341, 3.032, 14.262], [9.404, 1.572, 15.156], [8.044, 0.259, 23.951], [6.801, 7.021, 19.21], [0.745, 9.43, 19.918], [1.714, 2.91, 18.879], [2.794, 7.257, 23.953], [3.121, 2.012, 22.139], [8.531, 4.956, 17.639], [8.371, 9.011, 22.14], [8.684, 0.159, 18.053], [2.795, 3.759, 23.954], [4.153, 3.692, 20.27], [9.485, 0.261, 22.427], [4.965, 9.027, 18.08], [7.219, 3.277, 17.688], [6.562, 8.13, 14.604], [4.234, 0.261, 22.427], [5.602, 0.264, 23.901], [0.4, 5.515, 21.946], [8.371, 2.011, 22.138], [5.602, 7.263, 23.904], [6.52, 1.516, 20.104], [0.399, 9.013, 21.944], [8.246, 2.018, 19.116], [9.825, 8.92, 18.467], [6.9, 5.509, 23.53], [5.65, 9.013, 21.945], [6.884, 4.314, 19.616], [3.019, 0.858, 17.693], [8.045, 3.759, 23.953], [3.376, 1.808, 19.407], [5.966, 7.292, 16.788], [3.373, 9.362, 16.991], [8.066, 1.644, 16.68], [1.026, 1.134, 15.015], [0.008, 1.177, 18.002], [7.912, 5.616, 14.651], [1.624, 9.022, 15.846], [3.765, 10.243, 15.466], [9.483, 7.687, 15.446], [8.303, 0.102, 14.126], [1.596, 5.857, 14.332], [10.408, 3.223, 16.069], [0.675, 6.5, 17.025], [0.569, 7.333, 12.364], [0.267, 8.295, 16.891], [0.838, 9.885, 12.555], [8.118, 9.083, 15.149], [6.814, 4.192, 14.318], [5.026, 7.218, 13.156], [2.865, 8.14, 13.64], [5.582, 2.196, 18.552], [9.911, 5.313, 15.612], [7.395, 9.206, 16.894], [3.316, 5.474, 15.894]]}, "structure_after_r2SCAN": {"cell_angstrom": [10.5, 10.5, 29.0], "elements": "O Si Si O O Si Si O O Si O O Si O O O O O Si O O O O O O O O O Si O O Si O O O Si Si O O O Si O O O Si O O Si O O Si Si Si O Si O O O O Si O O Si Si Si O Si Si O O O O O O Hf O Hf Hf O O O O Hf Hf O Hf O O O O O O Hf Hf O O Hf Hf O O Hf O O Hf Hf O O O O Hf Hf O O Hf O O Hf O O O O O Hf O O Hf O Hf O Hf O O O O Hf O O O Hf O O O O Hf Tb Nb O O O O O O O O O O O O Nb O Nb Nb Tb O O Tb O Tb", "tags": "011101000001011010001111010101010000000011110111101000111001010111011001112211222121221112221211221122122221111211211122121212111222221211221121111111111111111111111111", "positions_angstrom": [[0.079, 10.281, 7.398], [6.297, 2.45, 11.331], [6.309, 6.456, 9.961], [0.955, 3.449, 9.463], [1.404, 2.57, 7.195], [7.039, 3.702, 8.765], [5.028, 10.358, 6.763], [2.867, 2.865, 5.084], [10.083, 4.404, 7.418], [9.795, 4.608, 5.807], [2.537, 8.238, 8.167], [8.531, 3.38, 9.424], [1.362, 2.436, 5.573], [9.029, 8.899, 11.566], [3.956, 9.765, 10.596], [9.0, 10.304, 5.239], [7.786, 7.128, 10.1], [5.268, 10.115, 8.342], [1.043, 3.939, 7.994], [8.203, 4.44, 5.456], [8.662, 9.205, 8.945], [2.208, 4.148, 11.416], [10.408, 2.618, 11.493], [0.647, 8.708, 9.999], [4.459, 1.349, 6.459], [7.832, 1.871, 11.398], [0.972, 0.906, 5.183], [5.286, 7.66, 9.408], [0.024, 10.211, 5.761], [3.327, 0.533, 12.905], [4.045, 9.175, 6.23], [3.688, 0.705, 11.375], [6.815, 3.069, 7.239], [0.403, 8.743, 5.24], [2.076, 5.134, 7.6], [9.358, 0.05, 8.451], [3.682, 5.298, 7.822], [0.218, 3.483, 5.046], [10.279, 6.094, 5.357], [7.656, 1.917, 5.12], [2.602, 5.502, 10.58], [3.855, 7.434, 16.095], [5.833, 6.132, 11.452], [2.459, 1.604, 10.731], [0.621, 7.326, 5.98], [3.786, 5.289, 9.472], [5.155, 1.343, 11.387], [5.242, 9.261, 9.711], [6.61, 9.474, 10.601], [2.228, 7.192, 5.769], [0.148, 8.733, 11.567], [4.264, 2.882, 5.931], [7.805, 0.562, 5.985], [8.265, 0.832, 7.53], [9.118, 2.271, 10.495], [6.039, 3.026, 9.836], [6.591, 5.28, 8.838], [6.435, 10.212, 5.98], [4.238, 3.925, 7.188], [1.876, 6.894, 13.053], [4.31, 6.599, 7.068], [1.425, 6.308, 9.783], [3.308, 7.849, 6.778], [1.417, 2.84, 10.865], [1.173, 7.658, 8.87], [9.728, 0.996, 9.69], [7.058, 3.302, 5.668], [8.019, 8.693, 10.326], [2.994, 6.413, 11.872], [5.545, 3.432, 5.051], [0.199, 7.421, 7.564], [6.135, 3.448, 12.597], [9.414, 6.871, 20.199], [4.286, 6.975, 20.191], [4.114, 3.496, 22.295], [0.232, 3.498, 23.77], [8.443, 5.305, 19.52], [5.684, 8.424, 19.687], [5.529, 5.25, 21.812], [3.0, 5.245, 22.007], [2.674, -0.006, 23.818], [9.501, 3.633, 20.163], [6.778, 1.745, 23.396], [1.454, 1.999, 16.69], [8.251, 5.246, 22.007], [6.778, 8.744, 23.396], [4.929, 5.434, 14.365], [4.528, 0.096, 20.195], [5.963, 3.212, 15.813], [7.923, 6.994, 23.819], [5.483, 3.498, 23.767], [5.527, 1.748, 21.81], [5.02, 5.141, 19.535], [1.529, 8.743, 23.397], [1.713, 8.571, 18.135], [1.668, 0.308, 19.996], [1.528, 5.244, 23.398], [4.115, 6.996, 22.296], [4.854, 5.273, 17.581], [7.039, 9.947, 19.406], [1.528, 1.745, 23.395], [0.233, -0.002, 23.769], [9.516, 9.951, 16.052], [9.366, 3.496, 22.295], [9.365, 6.997, 22.296], [0.232, 7.0, 23.772], [0.278, 1.749, 21.812], [2.751, 3.277, 16.201], [9.584, -0.004, 20.171], [2.05, 10.091, 14.002], [-0.033, 1.881, 19.655], [3.001, 8.744, 22.007], [8.352, 3.292, 14.349], [9.277, 1.565, 15.041], [7.924, -0.006, 23.818], [6.697, 6.757, 19.101], [0.583, 9.149, 19.757], [1.602, 2.667, 18.791], [2.673, 6.992, 23.82], [3.0, 1.747, 22.006], [8.368, 4.65, 17.58], [8.25, 8.746, 22.007], [8.532, -0.052, 17.897], [2.674, 3.495, 23.821], [4.022, 3.454, 20.144], [9.364, -0.004, 22.294], [4.836, 8.784, 17.965], [7.001, 3.035, 17.582], [6.466, 8.079, 14.395], [4.114, -0.004, 22.294], [5.482, -0.0, 23.768], [0.279, 5.25, 21.813], [8.25, 1.747, 22.006], [5.482, 6.999, 23.771], [6.38, 1.25, 19.977], [0.279, 8.749, 21.811], [8.051, 1.783, 18.964], [9.68, 8.723, 18.283], [6.779, 5.244, 23.397], [5.529, 8.749, 21.812], [6.735, 4.038, 19.529], [2.881, 0.607, 17.59], [7.924, 3.494, 23.82], [3.249, 1.537, 19.295], [5.985, 7.031, 16.576], [3.27, 9.12, 16.85], [7.93, 1.496, 16.533], [0.875, 1.018, 14.925], [-0.144, 0.962, 17.878], [7.399, 5.604, 15.196], [1.518, 8.852, 15.668], [3.681, 10.079, 15.378], [9.356, 7.593, 15.153], [8.2, 0.112, 13.999], [1.63, 5.82, 14.211], [10.328, 3.076, 16.082], [0.369, 6.353, 16.885], [0.506, 7.31, 12.298], [0.1, 8.155, 16.664], [0.771, 9.888, 12.467], [8.025, 9.021, 14.935], [6.532, 4.136, 14.363], [4.919, 7.202, 13.05], [2.8, 8.166, 13.478], [5.412, 1.932, 18.439], [9.537, 5.072, 15.598], [7.292, 9.027, 16.706], [3.184, 5.268, 15.758]]}, "notes_on_the_results": {"known_limit": "Where our DFT code holds a lanthanide's 4f shell in the core, it uses pslibrary's PAW files with an added f projector. That projector was set by agreement with VASP, so a repeat in VASP isn't wholly independent. "}, "run_times": ["melt and quench of 2 cells with the learned potential PET-MAD, 64 runs (168 atoms): 2,110 to 5,756 s each on 4 vCPUs (AMD EPYC, Intel Xeon).", "r²SCAN relaxation in our DFT code, 128 runs (168 atoms): 141 to 1,227 s each on 16 vCPUs (AMD EPYC, Intel Xeon).", "HSE06 single point in our DFT code, 4 runs (168 atoms): 643 to 1,823 s each on 16 vCPUs (AMD EPYC, Intel Xeon)."]}